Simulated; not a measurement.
{"formula": "Ba3Ga2Se6", "space_group": "C2/c", "property": "band gap under pressure", "method": {"name": "r²SCAN+rVV10, from cells of slightly less and more volume with the shape and atoms relaxed, at 0 K", "program": "dft", "known_error": "In our tests of r²SCAN on nine mostly stiff crystals without moments, the gap's dE/d ln V was on average 1.0 eV from the measured one and its dE/dP 7 meV per GPa, though a soft crystal's error per GPa can be many times that."}, "notes": ["The remaining notes are on the crystal's structure and ground state.", "The gap in r²SCAN+rVV10 is typically 20 to 30% too narrow, by our tests."], "values": {"gap_slope_with_pressure_meV_per_GPa": -39.8, "gap_slope_with_log_volume_eV": 1.3, "least_direct_gap_slope_with_log_volume_eV": 1.3, "hydrostatic_bulk_modulus_GPa": 32.8}, "structure": {"cell": {"a": 9.421, "b": 14.909, "c": 9.4, "beta": 91.62}, "sites": [["Ba", "4e", 0, 0.0368, 0.25], ["Ba", "8f", 0.0918, 0.3594, 0.0126], ["Ga", "8f", 0.1829, 0.1608, 0.5669], ["Se", "8f", 0.0659, 0.1397, 0.9557], ["Se", "8f", 0.178, 0.4559, 0.3309], ["Se", "8f", 0.2242, 0.3075, 0.6732]], "relaxed_in": "r²SCAN+rVV10", "starting_structure": "a guess, made by putting other elements into another crystal's structure, and relaxing or resizing it with learned potentials"}, "ground_state": {"method": "r²SCAN+rVV10", "program": "dft", "energy_above_hull_meV_per_atom": 10, "band_gap_eV": 2.38, "magnetic_order": "none"}, "notes_on_the_results": {"notes": ["With 2% less and more volume (steps of 0.02 in ln V), and the shape and atoms relaxed, the pressure changes by +0.68 and −0.63 GPa, which is a bulk modulus of 32.8 GPa. Each 1% of volume changes a by 0.27%, b by 0.26% and c by 0.46%, and the angles too.", "The r²SCAN+rVV10 gap changes by −27 meV when squeezed and by +25 meV when stretched, so dE/d ln V is 1.30 eV and dE/dP is −39.8 meV per GPa.", "The gap stays direct, so the least direct gap has nearly the same slope."]}, "run_times": {"this_property": ["r²SCAN+rVV10 relaxation in a fixed cell, 7 runs (22 atoms, 63 k-points): from 10 s (1 step) to 67 s (4 steps) on 16 vCPUs, summing to 3.9 min.", "r²SCAN+rVV10 single point with band energies, 3 runs (22 atoms, 16 k-points, bands at 35 k-points): 10 to 17 s each on 16 vCPUs, summing to 38 s.", "Together these used 72 vCPU-minutes."]}}